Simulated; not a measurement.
{"formula": "La3NiGa", "space_group": "C2/m", "property": "optical response and colour of a metal", "method": {"name": "r²SCAN", "program": "dft", "known_error": "In our tests on 21 metals, its reflectance near 633 nm missed the measured one by 4 percentage points in the median, but by 19 to 28 in copper, TiN and AuAl₂, and in an earlier test by 38 in VN."}, "notes": ["The spectrum is that of independent particles, without local fields or spin–orbit coupling. The free electrons' damping isn't calculated, but taken as 0.1 eV. The transitions between bands are smeared by 0.1 eV, and their lifetimes, which would smooth peaks and dips, are left out.", "A reflectance is a flat surface's at normal incidence, and the colour is that of its mirror reflection in daylight. They and ε are means over polarisations. The film is free-standing and has that mean ε, and the sunlight is AM1.5G. The sphere is far smaller than the wavelength, and a value for a range is a mean over photon energy.", "r²SCAN misplaces the f levels of La, so the transitions from or to them are unreliable.", "The lowest plasmon is taken as the first energy at which ε₁ rises through zero with an ε₂ under 2, or under 5 if that zero is sharp. The strongest peak of energy loss can lie far higher. Over 8 eV ε₁ often grazes zero, so the plasmon can be many eV wide, and another zero could have counted. Its energy hasn't been tested against measurement."], "values": {"unscreened_plasma_energy_of_free_electrons_eV": 2.19, "least_unscreened_plasma_energy_over_polarisations_eV": 1.96, "polarisation_of_plasmon_and_onset": "in the direction in which the crystal conducts best", "lowest_plasmon_eV": 11.72, "interband_onset_eV": null, "reflectance_percent": {"450 nm": 59, "550 nm": 59, "633 nm": 59, "650 nm": 59}, "permittivity_at_633_nm": {"ε1": -1.9, "ε2": 25}, "interband_ε2": {"0.5 eV": 84, "0.75 eV": 57, "1 eV": 40, "1.25 eV": 33, "1.5 eV": 30, "2 eV": 25, "3 eV": 14, "5 eV": 6.4}, "plasmonic_quality_−ε1/ε2_at_633_nm": 0.08, "colour_CIELAB": {"L*": 81, "a*": 0, "b*": 0, "C*": 0}, "sunlight_absorbed_by_an_opaque_piece_percent": 39, "daylight_through_a_10_nm_film_percent": 19, "width_of_hyperbolic_range_eV": 0.0, "absorption_of_a_small_sphere_in_water_um2_per_um3": {"400 to 700 nm": 14, "700 to 1350 nm": 4.4}, "mean_interband_ε2_from_800_to_2500_nm": 46}, "structure": {"cell": {"a": 8.996, "b": 6.893, "c": 9.389, "beta": 115.75}, "sites": [["La", "4i", 0.1109, 0, 0.3025], ["La", "4i", 0.2802, 0, 0.6725], ["La", "4i", 0.3232, 0, 0.0872], ["Ni", "4g", 0, 0.1899, 0], ["Ga", "4h", 0, 0.3174, 0.5]], "relaxed_in": "r²SCAN", "starting_structure": "a calculated one from the Alexandria database"}, "ground_state": {"method": "r²SCAN", "program": "dft", "energy_above_hull_meV_per_atom": 28, "magnetic_order": "none"}, "notes_on_the_results": {"notes": ["The free electrons' plasma energy is 2.19 eV (2.4 along b, 2.1 at 23° from a and 2.0 at 49° from c). The plasmon is given for light polarised in the direction in which the crystal conducts best. That polarisation's ε₁ first rises through zero at 0.28 eV, but with an ε₂ of 153 that is too damped to count as a plasmon. The lowest zero that is sharp, or has little loss, is the plasmon at 11.72 eV.", "For light polarised in the direction in which the crystal conducts best, the ε₂ of the transitions between bands is already over 1 at 0.3 eV, the lowest energy that is looked at, so no onset is given. A clear window, in which it stays under 1 just above the plasmon, is looked for only where the plasmon lies under 5 eV.", "At 633 nm, by axis, ε is −5.7 + 23i along b, −1.3 + 26i at 20° from c and 1.2 + 27i at 45° from a. Depending on the polarisation, the reflectance runs from 58 to 61%, a contrast of 3 points.", "The absorption of a small sphere of it in water has no strong, clear peak between 0.5 and 5 eV, but rises to 83 μm² per μm³ by 5 eV. The sphere's plasmon needs ε₁ near −3.5 and a small ε₂.", "From 0.3 eV, the lowest energy that is looked at, to 2.03 eV, ε₁ is negative for one polarisation and positive for another. But to count as hyperbolic it has to be larger in size than ε₂ in both, and no such range is 0.05 eV wide. Within that stretch it comes nearest at 1.21 eV, where ε is −9.0 + 38i along b and 7.9 + 33i at 6° from c."]}, "run_times": {"this_property": ["r²SCAN single point with independent-particle optics (10 atoms, 300 k-points, 220 bands, k·p interpolation between the k-points): 1.7 min on 16 vCPUs (AMD EPYC)."]}}